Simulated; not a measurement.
{"stack_from_the_bottom_up": "V(110) | Mo(110)", "subject": "The electrical resistance and the adhesion of a clean, sharp join of two conductors, as at the floor of a via in a chip's wiring.", "series": ["Sharp joins with V(110) (what changes is the other conductor, and with it the match of the lattices)", "Sharp joins with Mo(110) (what changes is the other conductor, and with it the match of the lattices)"], "method": {"structure": "Plane-wave PAW r²SCAN in our DFT code, at 0 K, with a smooth cutoff centred on 450 eV and no spin–orbit coupling. The slab has 40 atoms and 27 Å², with vacuum beyond it and a dipole correction. Its crystals share one plane lattice, at which each bulk was relaxed along the normal. Each lead's outer planes keep that bulk's spacing, and the upper ones move as one block. The rest was relaxed with 30 k-points in the plane and 0.2 eV of Gaussian smearing, with spin. The candidate forms were ranked without spin, and only the lowest few were tried with it.", "search": "The learned potentials PET-MAD-XS and PET-MAD proposed forms, in 360 relaxations and short anneals. Those varied each crystal's translation and twin, and the number of each lead's atoms at its face (by whole formula units), which come from or go to its bulk. 2 of 2 independent searches ended within 0.01 J/m² of PET-MAD's lowest. r²SCAN relaxed 1 form, and the lowest that kept both leads' crystals whole is given. The faces, their terminations and orientation, and the repeat were chosen, and not searched. The interfaces were kept sharp, so mixing and reaction weren't tried.", "resistance": "Landauer transmission at zero bias between two semi-infinite perfect crystals, from plane-wave PAW DFT in our DFT code, in r²SCAN, PBEsol and LAK (the meta-GGA of Lebeda, Aschebrock and Kümmel), all on one structure. The junction's potential comes from a slab of 80 atoms, with about 15 Å or more of each crystal, k-points that span 38 Å or more, a Gaussian smearing of 0.1 eV and no search for lower electronic states. Each crystal's potential comes from a bulk run of its own. The plane waves fade out smoothly around 450 eV in r²SCAN, 360 eV in PBEsol and 570 eV in LAK. The conductance per area, G, is averaged over the electrons' energies at 300 K, with the atoms at rest, and is summed over 164 inequivalent k-points in r²SCAN, on a fixed mesh of 18×18. With G₁ and G₂ the perfect crystals' ballistic conductances, the specific resistance is 1/G − (1/G₁ + 1/G₂)/2, a formula that takes the arriving electrons' directions to be randomised. 1 fΩ m² is 10⁻¹⁵ Ω m².", "adhesion": "The work of adhesion parts two materials. A bare lead is left with a perfect, pure face, for which any atoms come from or go to its bulk. Each half keeps the stack's plane lattice, and was shaken and relaxed by r²SCAN, with no search for reconstructions. The energies are single points with 64 k-points and 0.15 eV of smearing, extrapolated to none, each with a search for lower electronic states, which tries other magnetic orders in r²SCAN only. PBEsol and RPBE use r²SCAN's structures, scaled evenly to their own mean volume of the two leads."}, "checks_and_errors": {"resistance": "This method missed its lab check. On sharp joins of 27 pairs of elemental metals, the main method differed from the resistances measured in cold, mostly sputtered multilayers by a factor of 1.8 on average, with 16 too high, and several off by over threefold. A magnet counted by a quarter of the sum of its two spins' resistances. Without the 4 pairs that mix most in those samples the mean factor was 1.6. Where two pairs' measurements differ by over 75%, it ordered them rightly 83% of the time. Through a layer of h-BN it was many orders of magnitude under the one measurement, whose transferred sheet may not have been in clean contact. We found no usable measurement for a conducting liner, a residue or a compound's join. As a second code, SIESTA with TBtrans repeated 88 of our smaller junctions in PBEsol, on the same structures and by the same formula. Of those, 53 had a liner or residue, and 81 were drawn at random. It gave no result on 2 more. It hadn't finished 2 more. Our DFT code's whole resistance differed from SIESTA's by a median 1.9%, and by at most 17%.", "adhesion": "Works of adhesion missed our lab check, on 12 similar pairs, nearly all with Cu. Clean cells at 0 K differed from the measurements, most of which were made hot, by 99% of their size on average (10 too high).", "our_tests_of_these_stacks": "In 12 stacks, longer leads with refined k-points moved the resistance by under 4%, but by 9% through graphene. In eight, denser k-points moved the work by under 1%. Relaxing 4 Å more of each lead moved the work by up to 3%, and the resistance by up to 4% in six joins and by 5, 9 and 21% through three crystalline films. In 12 joins drawn at random, a search of twice the effort from another seed found a form over 0.01 J/m² lower once, by 0.02 J/m². Another orientation can change both values far more.", "limits": "A real join is often rough, mixed or contaminated. A small repeat has no widely spaced misfit dislocations, and fixes the crystals' orientation and strain."}, "layers_in_r²SCAN": {"lower V": {"crystal": "bcc", "surface_cells": 4, "principal_strains_in_the_plane_percent": [2.8, 2.8], "strain_along_the_normal_percent": -4.7}, "upper Mo": {"crystal": "bcc", "surface_cells": 4, "principal_strains_in_the_plane_percent": [-2.7, -2.7], "strain_along_the_normal_percent": 2.4, "least_angle_between_its_closest_rows_and_those_of_the_crystal_below_deg": 0}, "atoms_added_to_the_lower_and_the_upper_lead's_perfect_face": [0, 0]}, "resistance": {"by_method": {"r²SCAN": {"specific_resistance_fOhm_m2": 0.573, "conductance_per_fOhm_m2": 0.815, "perfect_crystal's_ballistic_conductance_per_fOhm_m2": {"lower V": 1.99, "upper Mo": 1.24}, "percent_of_channels_reflected": {"lower V": 59.0, "upper Mo": 34.3}, "percent_that_must_reflect_for_want_of_a_channel_at_the_same_wavevector_of_this_cell": {"lower V": 41.0, "upper Mo": 5.0}, "change_in_the_resistance_on_every_other_k_point_percent": 2.0}, "PBEsol": {"specific_resistance_fOhm_m2": 0.538, "conductance_per_fOhm_m2": 0.8502, "perfect_crystal's_ballistic_conductance_per_fOhm_m2": {"lower V": 2.05, "upper Mo": 1.27}, "percent_of_channels_reflected": {"lower V": 58.6, "upper Mo": 33.0}, "percent_that_must_reflect_for_want_of_a_channel_at_the_same_wavevector_of_this_cell": {"lower V": 41.0, "upper Mo": 4.0}, "change_in_the_resistance_on_every_other_k_point_percent": 1.7}, "LAK": {"specific_resistance_fOhm_m2": 0.658, "conductance_per_fOhm_m2": 0.7494, "perfect_crystal's_ballistic_conductance_per_fOhm_m2": {"lower V": 1.93, "upper Mo": 1.2}, "percent_of_channels_reflected": {"lower V": 61.3, "upper Mo": 37.4}, "percent_that_must_reflect_for_want_of_a_channel_at_the_same_wavevector_of_this_cell": {"lower V": 42.0, "upper Mo": 6.0}, "change_in_the_resistance_on_every_other_k_point_percent": 2.5}}, "range_across_methods_as_percent_of_their_mean": 20.3, "what_it_adds_to_a_via_of_10_by_10_nm_in_r²SCAN_ohm": 5.73, "specific_resistance_if_the_join_scattered_every_electron_at_random_from_r²SCAN's_leads_fOhm_m2": 0.654}, "adhesion": {"lower V | upper Mo": {"work_of_adhesion_J_m2": {"r²SCAN": 5.81, "PBEsol": 6.26, "RPBE": 5.29}, "work_functions_of_the_parted_faces_in_r²SCAN_eV": {"lower half": 4.57, "upper half": 4.74}}}, "with_copper_for_comparison": {"V(110) | Cu(111)": {"specific_resistance_fOhm_m2": {"r²SCAN": 0.926, "PBEsol": 0.848, "LAK": 1.03}, "work_of_adhesion_J_m2": {"r²SCAN": 3.39, "PBEsol": 3.68, "RPBE": 2.75}, "notes": ["These resistances are without spin. "]}, "Cu(111) | Mo(110)": {"specific_resistance_fOhm_m2": {"r²SCAN": 1.46, "PBEsol": 1.39, "LAK": 1.53}, "work_of_adhesion_J_m2": {"r²SCAN": 3.58, "PBEsol": 3.82, "RPBE": 2.85}}}, "bonds_and_charges_in_r²SCAN": {"lower V | upper Mo": {"spacing_of_the_two_first_layers_A": 2.15, "their_ranges_of_heights_A": [0.0, 0.0], "pairs_of_the_two_materials": {"V-Mo": {"shortest_A": 2.64, "within_3.48_A": {"per_nm2": 60.2, "mean_A": 2.85}}}, "atoms_at_the_interface": {"lower V": {"V": {"atoms": 4, "mean_bader_charge_e": 0.25, "mean_hirshfeld_moment_muB": 0.0}}, "upper Mo": {"Mo": {"atoms": 4, "mean_bader_charge_e": -0.26, "mean_hirshfeld_moment_muB": 0.0}}}}, "the leads' deeper relaxed planes": {"lower V": {"V": {"atoms": 8, "mean_bader_charge_e": 0.02, "mean_hirshfeld_moment_muB": 0.0}}, "upper Mo": {"Mo": {"atoms": 8, "mean_bader_charge_e": 0.01, "mean_hirshfeld_moment_muB": 0.0}}}, "net_bader_charge_e_per_nm2": {"lower V": 3.9, "upper Mo": -3.9}}, "notes": ["r²SCAN found moments of up to 1.8 μB in the stack and 1.8 μB in the lower half, counting the slab's far faces.", "RPBE found moments of up to 0.8 μB in the stack and 0.7 μB in the lower half, counting the slab's far faces."], "structure": {"about": "The relaxed slab. Its first 8 atoms and its next 8 are perfect crystal, which the lower and the upper lead continue.", "cell_A": [[5.3115, 0.0, 0.0], [-1.7705, 5.0077, 0.0], [0.0, 0.0, 33.0]], "atoms_A": [["V", 0.0, 0.0, 8.51], ["V", -0.885, 2.504, 8.51], ["V", 2.656, 0.0, 8.51], ["V", 1.77, 2.504, 8.51], ["V", 0.885, 1.252, 6.5], ["V", 0.0, 3.756, 6.5], ["V", 3.541, 1.252, 6.5], ["V", 2.656, 3.756, 6.5], ["Mo", 0.884, 1.251, 23.587], ["Mo", -0.001, 3.755, 23.587], ["Mo", 3.54, 1.251, 23.587], ["Mo", 2.655, 3.755, 23.587], ["Mo", -0.001, -0.001, 25.869], ["Mo", -0.886, 2.503, 25.869], ["Mo", 2.655, -0.001, 25.869], ["Mo", 1.769, 2.503, 25.869], ["V", 0.885, 1.251, 14.602], ["V", 0.0, 3.755, 14.602], ["V", 3.541, 1.251, 14.602], ["V", 2.655, 3.755, 14.602], ["V", 1.77, 2.503, 12.584], ["V", 2.655, -0.001, 12.584], ["V", -0.886, 2.503, 12.584], ["V", 0.0, -0.001, 12.584], ["V", 2.655, 3.756, 10.559], ["V", 3.541, 1.252, 10.559], ["V", 0.0, 3.756, 10.559], ["V", 0.885, 1.252, 10.559], ["Mo", 0.0, -0.001, 16.755], ["Mo", -0.885, 2.503, 16.755], ["Mo", 2.655, -0.001, 16.755], ["Mo", 1.77, 2.503, 16.755], ["Mo", 2.655, 3.755, 19.03], ["Mo", 3.54, 1.251, 19.03], ["Mo", -0.001, 3.755, 19.03], ["Mo", 0.885, 1.251, 19.03], ["Mo", 1.77, 2.503, 21.304], ["Mo", 2.655, -0.001, 21.304], ["Mo", -0.886, 2.503, 21.304], ["Mo", -0.001, -0.001, 21.304]]}, "run_times": ["r²SCAN relaxation of a bulk crystal, in our DFT code, 2 runs (1 atoms): 4 to 5 s each on 8 vCPUs (AMD EPYC).", "r²SCAN relaxation of the bulk crystals on their common plane lattice, in our DFT code (1 atoms): 56 s on 16 vCPUs (Intel Xeon).", "search for the stack's forms with the learned potentials PET-MAD-XS and PET-MAD, 2 runs (40 atoms): 145 to 155 s each on 16 vCPUs (AMD EPYC, Intel Xeon).", "r²SCAN relaxation of the stack, in our DFT code, 2 runs (40 atoms): 193 to 430 s each on 16 vCPUs (AMD EPYC, Intel Xeon).", "r²SCAN single point, in our DFT code, 5 runs (20 to 40 atoms): 155 to 4,486 s each on 16 vCPUs (AMD EPYC, Intel Xeon).", "r²SCAN relaxation of one of the parted halves, in our DFT code, 3 runs (20 atoms): 42 to 75 s each on 16 vCPUs (AMD EPYC).", "PBEsol relaxation of a bulk crystal, in our DFT code, 2 runs (1 atoms): 4 to 6 s each on 8 vCPUs (AMD EPYC).", "PBEsol single point, in our DFT code, 3 runs (20 to 40 atoms): 74 to 354 s each on 16 vCPUs (AMD EPYC, Intel Xeon).", "RPBE relaxation of a bulk crystal, in our DFT code, 2 runs (1 atoms): 4 to 6 s each on 8 vCPUs (AMD EPYC).", "RPBE single point, in our DFT code, 3 runs (20 to 40 atoms): 87 to 258 s each on 16 vCPUs (AMD EPYC, Intel Xeon).", "r²SCAN transmission in our DFT code (80 atoms): 58 s on one H100.", "PBEsol transmission in our DFT code (80 atoms): 35 s on one H100.", "LAK transmission in our DFT code (80 atoms): 52 s on one H100."]}